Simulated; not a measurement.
{"material": "amorphous Hf₀.₇Y₀.₃O₁.₃₅N₀.₃₄ on GaN", "family": "amorphous insulators on GaN and silicon carbide", "design": {"channel": "GaN", "host": "Hf", "guest": "Y", "share": 0.3, "nitrogen": 0.2}, "what": "one periodic stack of amorphous Hf₀.₇Y₀.₃O₁.₃₅N₀.₃₄ and GaN(0001), with two interfaces", "formula": "Ga120Hf28Y12H18N136O59", "method": "Quenched from the melt with the learned potential PET-MAD, and partly relaxed in r²SCAN with the channel's inner planes held. The barriers use this stack's line-up, HSE06 edges for the channel, and dielectric-dependent PBE0 edges for the vibrating glass. The channel is two mirrored halves, whose backs are capped with hydrogen and face each other across a gap.", "check_against_measurements": {"summary": "Barriers for holes were compared with 18 photoemission values from three groups, mostly of simple oxides on GaN. A change of insulator within one group's values was 0.63 eV off, against 1.03 eV for predicting no change, but among the metal oxides alone it was hardly better than predicting no change. Barriers for electrons failed the same check (1.6 eV off, no better than no change), and oxynitrides, the interface's own dipole and the other properties are unchecked.", "properties": {"barrier for holes": {"bar": "missed, with an error in a change of 0.63 eV, where 0.5 was allowed and predicting no change gives 1.03", "least_change_taken_as_resolved": "0.65 eV"}}, "failed": {"barrier for electrons": "an error in a change of 1.63 eV, against a bar of 0.50 and 1.60 for predicting no change"}}, "known_limit": "Against 12 measured cases on GaN and SiC, ten of this method's conduction edges were within about 0.8 eV, as often high as low. MgO's was about 3 eV too low, and that of an oxide of Al and Ti 1.5 eV too high. So a change in the barrier for electrons between insulators was no better than predicting none.", "caveats": ["By our own rule, a cell is partly crystallised if its cations' strongest Bragg peak is over half a perfect crystal's. Glassy ones have 0.15 to 0.4 of it, and some lie between.", "The hybrid's gaps of these glasses can miss those of real films by about 2 eV either way. Silica's is 9.9 eV against a measured 8.9 (Afanas'ev and Stesmans, 2000), and MgO's barriers on GaN are 2.3 eV for holes and 0.1 for electrons, against a measured 1.2 and 2.8 (Supardan and colleagues, 2019)."], "against_photoemission": "This very pair wasn't compared. In the check's HfO₂ on GaN, the barrier for holes is 0.31 eV above the median of 2 series of measurements (whose values span 1.3 eV). Nitrogen moves the valence edge, and this design may miss by another amount.", "quench_ps": 13.8, "partly_crystallised": false, "strongest_bragg_peak_of_the_cations": 0.289, "barriers_ev": {"electrons": 1.266, "holes": 0.226}, "r2scan_gap_at_one_k_point_ev": 1.682, "largest_force_left_ev_angstrom": 0.039, "structure_from_learned_potential": {"lattice_angstrom": [[9.567, 5.524, 0.0], [-9.567, 5.524, 0.0], [0.0, 0.0, 45.073]], "sites_fractional": [["Ga", 0.0016, 0.5027, 0.6216], ["Ga", 0.1676, 0.8373, 0.6224], ["Ga", 0.9959, 0.9974, 0.6229], ["Ga", 0.1665, 0.3368, 0.6224], ["Ga", 0.3381, 0.6691, 0.6243], ["Ga", 0.3319, 0.1673, 0.6243], ["Ga", 0.4999, 0.5, 0.6215], ["Ga", 0.6694, 0.8357, 0.6217], ["Ga", 0.4969, 0.9982, 0.6223], ["Ga", 0.664, 0.3293, 0.6212], ["Ga", 0.8321, 0.6651, 0.6207], ["Ga", 0.8341, 0.1673, 0.6226], ["N", 0.1697, 0.6688, 0.6087], ["N", 0.3339, 0.0024, 0.6081], ["N", 0.165, 0.1685, 0.609], ["N", 0.334, 0.5013, 0.6088], ["N", 0.5, 0.8343, 0.6081], ["N", 0.4989, 0.3327, 0.6082], ["N", 0.6666, 0.6664, 0.608], ["N", 0.8334, 0.0032, 0.6077], ["N", 0.6654, 0.1638, 0.6086], ["N", 0.8323, 0.4975, 0.6083], ["N", 0.9986, 0.831, 0.6076], ["N", 0.9997, 0.3349, 0.6083], ["Ga", 0.1678, 0.6675, 0.5653], ["Ga", 0.3336, 0.0005, 0.565], ["Ga", 0.1666, 0.1668, 0.5655], ["Ga", 0.3331, 0.5003, 0.565], ["Ga", 0.4999, 0.8335, 0.565], ["Ga", 0.4992, 0.3326, 0.5649], ["Ga", 0.6667, 0.6668, 0.5645], ["Ga", 0.8337, 0.0005, 0.5648], ["Ga", 0.6665, 0.1656, 0.5649], ["Ga", 0.8333, 0.4995, 0.5646], ["Ga", 0.0003, 0.8335, 0.5646], ["Ga", 1.0, 0.3332, 0.5648], ["N", 0.0, 0.5, 0.5507], ["N", 0.1667, 0.8333, 0.5507], ["N", 0.0, 0.0, 0.5507], ["N", 0.1667, 0.3333, 0.5507], ["N", 0.3333, 0.6667, 0.5507], ["N", 0.3333, 0.1667, 0.5507], ["N", 0.5, 0.5, 0.5507], ["N", 0.6667, 0.8333, 0.5507], ["N", 0.5, 0.0, 0.5507], ["N", 0.6667, 0.3333, 0.5507], ["N", 0.8333, 0.6667, 0.5507], ["N", 0.8333, 0.1667, 0.5507], ["Ga", 0.0, 0.5, 0.5073], ["Ga", 0.1667, 0.8333, 0.5073], ["Ga", 0.0, 0.0, 0.5073], ["Ga", 0.1667, 0.3333, 0.5073], ["Ga", 0.3333, 0.6667, 0.5073], ["Ga", 0.3333, 0.1667, 0.5073], ["Ga", 0.5, 0.5, 0.5073], ["Ga", 0.6667, 0.8333, 0.5073], ["Ga", 0.5, 0.0, 0.5073], ["Ga", 0.6667, 0.3333, 0.5073], ["Ga", 0.8333, 0.6667, 0.5073], ["Ga", 0.8333, 0.1667, 0.5073], ["N", 0.1667, 0.6667, 0.4931], ["N", 0.3333, 1.0, 0.4931], ["N", 0.1667, 0.1667, 0.4931], ["N", 0.3333, 0.5, 0.4931], ["N", 0.5, 0.8333, 0.4931], ["N", 0.5, 0.3333, 0.4931], ["N", 0.6667, 0.6667, 0.4931], ["N", 0.8333, 1.0, 0.4931], ["N", 0.6667, 0.1667, 0.4931], ["N", 0.8333, 0.5, 0.4931], ["N", 0.0, 0.8333, 0.4931], ["N", 1.0, 0.3333, 0.4931], ["Ga", 0.1667, 0.6667, 0.4496], ["Ga", 0.3333, 1.0, 0.4496], ["Ga", 0.1667, 0.1667, 0.4496], ["Ga", 0.3333, 0.5, 0.4496], ["Ga", 0.5, 0.8333, 0.4496], ["Ga", 0.5, 0.3333, 0.4496], ["Ga", 0.6667, 0.6667, 0.4496], ["Ga", 0.8333, 1.0, 0.4496], ["Ga", 0.6667, 0.1667, 0.4496], ["Ga", 0.8333, 0.5, 0.4496], ["Ga", 0.0, 0.8333, 0.4496], ["Ga", 1.0, 0.3333, 0.4496], ["N", 0.0, 0.5, 0.4354], ["N", 0.1667, 0.8333, 0.4354], ["N", 0.0, 0.0, 0.4354], ["N", 0.1667, 0.3333, 0.4354], ["N", 0.3333, 0.6667, 0.4354], ["N", 0.3333, 0.1667, 0.4354], ["N", 0.5, 0.5, 0.4354], ["N", 0.6667, 0.8333, 0.4354], ["N", 0.5, 0.0, 0.4354], ["N", 0.6667, 0.3333, 0.4354], ["N", 0.8333, 0.6667, 0.4354], ["N", 0.8333, 0.1667, 0.4354], ["Ga", 0.0, 0.5, 0.392], ["Ga", 0.1667, 0.8333, 0.392], ["Ga", 0.0, 0.0, 0.392], ["Ga", 0.1667, 0.3333, 0.392], ["Ga", 0.3333, 0.6667, 0.392], ["Ga", 0.3333, 0.1667, 0.392], ["Ga", 0.5, 0.5, 0.392], ["Ga", 0.6667, 0.8333, 0.392], ["Ga", 0.5, 0.0, 0.392], ["Ga", 0.6667, 0.3333, 0.392], ["Ga", 0.8333, 0.6667, 0.392], ["Ga", 0.8333, 0.1667, 0.392], ["N", 0.1667, 0.6667, 0.3778], ["N", 0.3333, 1.0, 0.3778], ["N", 0.1667, 0.1667, 0.3778], ["N", 0.3333, 0.5, 0.3778], ["N", 0.5, 0.8333, 0.3778], ["N", 0.5, 0.3333, 0.3778], ["N", 0.6667, 0.6667, 0.3778], ["N", 0.8333, 1.0, 0.3778], ["N", 0.6667, 0.1667, 0.3778], ["N", 0.8333, 0.5, 0.3778], ["N", 0.0, 0.8333, 0.3778], ["N", 1.0, 0.3333, 0.3778], ["H", 0.3333, 1.0, 0.3552], ["H", 0.1667, 0.1667, 0.3552], ["H", 0.3333, 0.5, 0.3552], ["H", 0.5, 0.8333, 0.3552], ["H", 0.6667, 0.6667, 0.3552], ["H", 0.6667, 0.1667, 0.3552], ["H", 0.8333, 0.5, 0.3552], ["H", 0.0, 0.8333, 0.3552], ["H", 1.0, 0.3333, 0.3552], ["Ga", 0.0022, 0.489, 0.0033], ["Ga", 0.1639, 0.8339, 0.0011], ["Ga", 0.9947, 0.9919, 0.9985], ["Ga", 0.1702, 0.3336, 0.9976], ["Ga", 0.3283, 0.6717, 0.0027], ["Ga", 0.3313, 0.162, 0.0074], ["Ga", 0.4972, 0.4954, 0.0008], ["Ga", 0.6508, 0.82, 0.0036], ["Ga", 0.501, 0.0021, 0.9963], ["Ga", 0.6695, 0.335, 0.9961], ["Ga", 0.8326, 0.6648, 0.9989], ["Ga", 0.8303, 0.1594, 0.9987], ["N", 0.1607, 0.6659, 0.0155], ["N", 0.3344, 0.9974, 0.015], ["N", 0.1625, 0.1614, 0.0133], ["N", 0.3341, 0.5031, 0.014], ["N", 0.4942, 0.8378, 0.0158], ["N", 0.5002, 0.3303, 0.0136], ["N", 0.6648, 0.6582, 0.0149], ["N", 0.8265, 0.9898, 0.0135], ["N", 0.6667, 0.1683, 0.0128], ["N", 0.8342, 0.4977, 0.0133], ["N", 0.9962, 0.8298, 0.0145], ["N", 0.0001, 0.3207, 0.0155], ["Ga", 0.1658, 0.6668, 0.0585], ["Ga", 0.3344, 0.998, 0.0584], ["Ga", 0.164, 0.166, 0.0578], ["Ga", 0.3331, 0.5, 0.0575], ["Ga", 0.4993, 0.835, 0.0584], ["Ga", 0.5025, 0.3345, 0.0581], ["Ga", 0.6675, 0.6657, 0.0581], ["Ga", 0.833, 0.9996, 0.0572], ["Ga", 0.6669, 0.167, 0.0563], ["Ga", 0.8329, 0.4997, 0.057], ["Ga", 0.999, 0.8328, 0.0575], ["Ga", 0.9997, 0.3307, 0.058], ["N", 0.0, 0.5, 0.0718], ["N", 0.1667, 0.8333, 0.0718], ["N", 0.0, 0.0, 0.0718], ["N", 0.1667, 0.3333, 0.0718], ["N", 0.3333, 0.6667, 0.0718], ["N", 0.3333, 0.1667, 0.0718], ["N", 0.5, 0.5, 0.0718], ["N", 0.6667, 0.8333, 0.0718], ["N", 0.5, 0.0, 0.0718], ["N", 0.6667, 0.3333, 0.0718], ["N", 0.8333, 0.6667, 0.0718], ["N", 0.8333, 0.1667, 0.0718], ["Ga", 0.0, 0.5, 0.1152], ["Ga", 0.1667, 0.8333, 0.1152], ["Ga", 0.0, 0.0, 0.1152], ["Ga", 0.1667, 0.3333, 0.1152], ["Ga", 0.3333, 0.6667, 0.1152], ["Ga", 0.3333, 0.1667, 0.1152], ["Ga", 0.5, 0.5, 0.1152], ["Ga", 0.6667, 0.8333, 0.1152], ["Ga", 0.5, 0.0, 0.1152], ["Ga", 0.6667, 0.3333, 0.1152], ["Ga", 0.8333, 0.6667, 0.1152], ["Ga", 0.8333, 0.1667, 0.1152], ["N", 0.1667, 0.6667, 0.1294], ["N", 0.3333, 1.0, 0.1294], ["N", 0.1667, 0.1667, 0.1294], ["N", 0.3333, 0.5, 0.1294], ["N", 0.5, 0.8333, 0.1294], ["N", 0.5, 0.3333, 0.1294], ["N", 0.6667, 0.6667, 0.1294], ["N", 0.8333, 1.0, 0.1294], ["N", 0.6667, 0.1667, 0.1294], ["N", 0.8333, 0.5, 0.1294], ["N", 0.0, 0.8333, 0.1294], ["N", 1.0, 0.3333, 0.1294], ["Ga", 0.1667, 0.6667, 0.1729], ["Ga", 0.3333, 1.0, 0.1729], ["Ga", 0.1667, 0.1667, 0.1729], ["Ga", 0.3333, 0.5, 0.1729], ["Ga", 0.5, 0.8333, 0.1729], ["Ga", 0.5, 0.3333, 0.1729], ["Ga", 0.6667, 0.6667, 0.1729], ["Ga", 0.8333, 1.0, 0.1729], ["Ga", 0.6667, 0.1667, 0.1729], ["Ga", 0.8333, 0.5, 0.1729], ["Ga", 0.0, 0.8333, 0.1729], ["Ga", 1.0, 0.3333, 0.1729], ["N", 0.0, 0.5, 0.1871], ["N", 0.1667, 0.8333, 0.1871], ["N", 0.0, 0.0, 0.1871], ["N", 0.1667, 0.3333, 0.1871], ["N", 0.3333, 0.6667, 0.1871], ["N", 0.3333, 0.1667, 0.1871], ["N", 0.5, 0.5, 0.1871], ["N", 0.6667, 0.8333, 0.1871], ["N", 0.5, 0.0, 0.1871], ["N", 0.6667, 0.3333, 0.1871], ["N", 0.8333, 0.6667, 0.1871], ["N", 0.8333, 0.1667, 0.1871], ["Ga", 0.0, 0.5, 0.2305], ["Ga", 0.1667, 0.8333, 0.2305], ["Ga", 0.0, 0.0, 0.2305], ["Ga", 0.1667, 0.3333, 0.2305], ["Ga", 0.3333, 0.6667, 0.2305], ["Ga", 0.3333, 0.1667, 0.2305], ["Ga", 0.5, 0.5, 0.2305], ["Ga", 0.6667, 0.8333, 0.2305], ["Ga", 0.5, 0.0, 0.2305], ["Ga", 0.6667, 0.3333, 0.2305], ["Ga", 0.8333, 0.6667, 0.2305], ["Ga", 0.8333, 0.1667, 0.2305], ["N", 0.1667, 0.6667, 0.2447], ["N", 0.3333, 1.0, 0.2447], ["N", 0.1667, 0.1667, 0.2447], ["N", 0.3333, 0.5, 0.2447], ["N", 0.5, 0.8333, 0.2447], ["N", 0.5, 0.3333, 0.2447], ["N", 0.6667, 0.6667, 0.2447], ["N", 0.8333, 1.0, 0.2447], ["N", 0.6667, 0.1667, 0.2447], ["N", 0.8333, 0.5, 0.2447], ["N", 0.0, 0.8333, 0.2447], ["N", 1.0, 0.3333, 0.2447], ["H", 0.3333, 1.0, 0.2673], ["H", 0.1667, 0.1667, 0.2673], ["H", 0.3333, 0.5, 0.2673], ["H", 0.5, 0.8333, 0.2673], ["H", 0.6667, 0.6667, 0.2673], ["H", 0.6667, 0.1667, 0.2673], ["H", 0.8333, 0.5, 0.2673], ["H", 0.0, 0.8333, 0.2673], ["H", 1.0, 0.3333, 0.2673], ["Y", 0.2898, 0.2786, 0.9209], ["Y", 0.2762, 0.0459, 0.8658], ["O", 0.6583, 0.3225, 0.6633], ["O", 0.3386, 0.8214, 0.717], ["Hf", 0.171, 0.349, 0.864], ["O", 0.5075, 0.4949, 0.6638], ["O", 0.022, 0.1962, 0.8392], ["O", 0.0218, 0.5459, 0.7737], ["Hf", 0.6694, 0.1825, 0.935], ["Hf", 0.6654, 0.659, 0.7476], ["Hf", 0.0577, 0.8835, 0.9258], ["O", 0.8293, 0.3312, 0.7142], ["Y", 0.9027, 0.3157, 0.7596], ["Hf", 0.4868, 0.6777, 0.8061], ["Hf", 0.5084, 0.2659, 0.7524], ["N", 0.1177, 0.7189, 0.9139], ["N", 0.6097, 0.4724, 0.7274], ["N", 0.1955, 0.3418, 0.9566], ["Y", 0.3618, 0.5046, 0.6966], ["O", 0.4755, 0.0395, 0.837], ["O", 0.6339, 0.6191, 0.8553], ["O", 0.4867, 0.479, 0.9583], ["O", 0.7586, 0.1172, 0.7828], ["O", 0.9748, 0.961, 0.9577], ["Hf", 0.535, 0.8385, 0.689], ["O", 0.7154, 0.9959, 0.8991], ["O", 0.4298, 0.757, 0.9082], ["O", 0.8842, 0.3536, 0.912], ["O", 0.018, 0.5109, 0.6636], ["N", 0.4949, 0.0146, 0.9544], ["O", 0.3213, 0.4858, 0.9016], ["O", 0.8898, 0.8896, 0.9015], ["Hf", 0.9751, 0.8181, 0.6843], ["O", 0.1585, 0.349, 0.6652], ["O", 0.3655, 0.9338, 0.8902], ["N", 0.4824, 0.0757, 0.7785], ["O", 0.4984, 0.0011, 0.6658], ["N", 0.3583, 0.5168, 0.8397], ["N", 0.6775, 0.358, 0.9535], ["Hf", 0.4779, 0.6534, 0.8754], ["O", 0.0646, 0.8536, 0.8736], ["Y", 0.557, 0.9349, 0.7574], ["Hf", 0.5556, 0.9862, 0.8722], ["Hf", 0.8451, 0.7415, 0.868], ["N", 0.9756, 0.9715, 0.6635], ["N", 0.6284, 0.3453, 0.8345], ["O", 0.2828, 0.3131, 0.7205], ["Y", 0.1318, 0.5146, 0.8113], ["O", 0.913, 0.6146, 0.8466], ["O", 0.8492, 0.7114, 0.7753], ["Y", 0.7639, 0.908, 0.9379], ["Y", 0.8119, 0.3518, 0.8646], ["O", 0.3441, 0.2487, 0.7729], ["O", 0.1722, 0.8366, 0.7707], ["Hf", 0.1941, 0.684, 0.7494], ["O", 0.1473, 0.9892, 0.715], ["O", 0.1056, 0.3405, 0.7811], ["O", 0.2159, 0.0067, 0.8211], ["O", 0.7485, 0.1217, 0.8484], ["Hf", 0.1693, 0.2333, 0.7572], ["Y", 0.8134, 0.5238, 0.8011], ["Hf", 0.6429, 0.185, 0.8088], ["Hf", 0.5025, 0.405, 0.8527], ["O", 0.6194, 0.1789, 0.8924], ["N", 0.8242, 0.1407, 0.9563], ["O", 0.1759, 0.8666, 0.9609], ["O", 0.5537, 0.5635, 0.7851], ["O", 0.0159, 0.2327, 0.7238], ["N", 0.3486, 0.675, 0.6666], ["O", 0.849, 0.791, 0.7214], ["Hf", 0.0052, 0.2943, 0.9374], ["O", 0.6604, 0.837, 0.7837], ["O", 0.8216, 0.642, 0.6637], ["O", 0.2273, 0.7506, 0.834], ["N", 0.3228, 0.1565, 0.6655], ["N", 0.6555, 0.0089, 0.7153], ["O", 0.8294, 0.6612, 0.957], ["Hf", 0.6477, 0.5094, 0.9298], ["O", 0.8107, 0.5891, 0.9], ["O", 0.8786, 0.3697, 0.8156], ["O", 0.0246, 0.0283, 0.7687], ["O", 0.0239, 0.4604, 0.9638], ["Hf", 0.3144, 0.9251, 0.8044], ["N", 0.0546, 0.218, 0.8992], ["Hf", 0.1811, 0.6792, 0.6837], ["O", 0.5323, 0.8112, 0.8467], ["Hf", 0.0157, 0.8499, 0.7505], ["O", 0.0535, 0.714, 0.7203], ["O", 0.6637, 0.8362, 0.6616], ["O", 0.2997, 0.2584, 0.8649], ["Hf", 0.657, 0.4792, 0.6837], ["O", 0.8519, 0.9052, 0.844], ["Hf", 0.4182, 0.6104, 0.9406], ["Y", 0.8653, 0.0112, 0.8012], ["O", 0.5286, 0.697, 0.7216], ["O", 0.6966, 0.337, 0.7732], ["Hf", 0.3251, 0.8465, 0.9323], ["O", 0.3131, 0.6894, 0.9614], ["N", 0.3442, 0.7072, 0.7822], ["O", 0.5186, 0.3864, 0.8974], ["O", 0.8388, 0.1986, 0.6641], ["Hf", 0.6685, 0.1647, 0.6918], ["Hf", 0.3236, 0.0126, 0.6897], ["Hf", 0.89, 0.0657, 0.8724], ["O", 0.6003, 0.6645, 0.9134], ["Hf", 0.1029, 0.6867, 0.8684], ["O", 0.1561, 0.5262, 0.7166], ["Hf", 0.9945, 0.3465, 0.6904], ["Y", 0.1392, 0.1561, 0.6857], ["N", 0.1647, 0.8378, 0.6648], ["Y", 0.9357, 0.5477, 0.9364], ["O", 0.4969, 0.1586, 0.7153], ["O", 0.0787, 0.4829, 0.8617], ["O", 0.5896, 0.7644, 0.9649], ["O", 0.2196, 0.0583, 0.9152]]}, "structure_after_r2scan": {"lattice_angstrom": [[9.567, 5.524, 0.0], [-9.567, 5.524, 0.0], [0.0, 0.0, 45.073]], "sites_fractional": [["Ga", 0.0026, 0.5037, 0.6215], ["Ga", 0.1686, 0.8386, 0.6224], ["Ga", 0.9963, 0.9986, 0.623], ["Ga", 0.1671, 0.3375, 0.6224], ["Ga", 0.3391, 0.6702, 0.6243], ["Ga", 0.332, 0.1681, 0.6243], ["Ga", 0.5009, 0.5008, 0.6219], ["Ga", 0.6696, 0.8368, 0.6216], ["Ga", 0.4983, 1.0, 0.6224], ["Ga", 0.665, 0.3311, 0.6212], ["Ga", 0.8332, 0.6665, 0.6205], ["Ga", 0.835, 0.1691, 0.6227], ["N", 0.1704, 0.6698, 0.6085], ["N", 0.3352, 0.0035, 0.608], ["N", 0.1653, 0.1695, 0.6088], ["N", 0.3352, 0.5019, 0.6088], ["N", 0.5008, 0.836, 0.608], ["N", 0.4999, 0.3341, 0.6082], ["N", 0.6671, 0.6673, 0.608], ["N", 0.8337, 0.0045, 0.6077], ["N", 0.6666, 0.1659, 0.6086], ["N", 0.8334, 0.4988, 0.6082], ["N", 0.9993, 0.8322, 0.6075], ["N", 0.0007, 0.336, 0.6082], ["Ga", 0.168, 0.6677, 0.5653], ["Ga", 0.3337, 0.0007, 0.5651], ["Ga", 0.1666, 0.167, 0.5655], ["Ga", 0.3334, 0.5005, 0.5652], ["Ga", 0.4996, 0.8336, 0.5651], ["Ga", 0.4992, 0.3328, 0.5651], ["Ga", 0.6665, 0.6668, 0.5647], ["Ga", 0.8337, 0.0009, 0.5649], ["Ga", 0.6665, 0.1658, 0.565], ["Ga", 0.8336, 0.4998, 0.5647], ["Ga", 0.0004, 0.8336, 0.5647], ["Ga", 0.0002, 0.3334, 0.5649], ["N", 0.0, 0.5, 0.5507], ["N", 0.1667, 0.8333, 0.5507], ["N", 0.0, 0.0, 0.5507], ["N", 0.1667, 0.3333, 0.5507], ["N", 0.3333, 0.6667, 0.5507], ["N", 0.3333, 0.1667, 0.5507], ["N", 0.5, 0.5, 0.5507], ["N", 0.6667, 0.8333, 0.5507], ["N", 0.5, 0.0, 0.5507], ["N", 0.6667, 0.3333, 0.5507], ["N", 0.8333, 0.6667, 0.5507], ["N", 0.8333, 0.1667, 0.5507], ["Ga", 0.0, 0.5, 0.5073], ["Ga", 0.1667, 0.8333, 0.5073], ["Ga", 0.0, 0.0, 0.5073], ["Ga", 0.1667, 0.3333, 0.5073], ["Ga", 0.3333, 0.6667, 0.5073], ["Ga", 0.3333, 0.1667, 0.5073], ["Ga", 0.5, 0.5, 0.5073], ["Ga", 0.6667, 0.8333, 0.5073], ["Ga", 0.5, 0.0, 0.5073], ["Ga", 0.6667, 0.3333, 0.5073], ["Ga", 0.8333, 0.6667, 0.5073], ["Ga", 0.8333, 0.1667, 0.5073], ["N", 0.1667, 0.6667, 0.4931], ["N", 0.3333, 1.0, 0.4931], ["N", 0.1667, 0.1667, 0.4931], ["N", 0.3333, 0.5, 0.4931], ["N", 0.5, 0.8333, 0.4931], ["N", 0.5, 0.3333, 0.4931], ["N", 0.6667, 0.6667, 0.4931], ["N", 0.8333, 1.0, 0.4931], ["N", 0.6667, 0.1667, 0.4931], ["N", 0.8333, 0.5, 0.4931], ["N", 0.0, 0.8333, 0.4931], ["N", 1.0, 0.3333, 0.4931], ["Ga", 0.1667, 0.6667, 0.4496], ["Ga", 0.3333, 1.0, 0.4496], ["Ga", 0.1667, 0.1667, 0.4496], ["Ga", 0.3333, 0.5, 0.4496], ["Ga", 0.5, 0.8333, 0.4496], ["Ga", 0.5, 0.3333, 0.4496], ["Ga", 0.6667, 0.6667, 0.4496], ["Ga", 0.8333, 1.0, 0.4496], ["Ga", 0.6667, 0.1667, 0.4496], ["Ga", 0.8333, 0.5, 0.4496], ["Ga", 0.0, 0.8333, 0.4496], ["Ga", 1.0, 0.3333, 0.4496], ["N", 0.0, 0.5, 0.4354], ["N", 0.1667, 0.8333, 0.4354], ["N", 0.0, 0.0, 0.4354], ["N", 0.1667, 0.3333, 0.4354], ["N", 0.3333, 0.6667, 0.4354], ["N", 0.3333, 0.1667, 0.4354], ["N", 0.5, 0.5, 0.4354], ["N", 0.6667, 0.8333, 0.4354], ["N", 0.5, 0.0, 0.4354], ["N", 0.6667, 0.3333, 0.4354], ["N", 0.8333, 0.6667, 0.4354], ["N", 0.8333, 0.1667, 0.4354], ["Ga", 0.0, 0.5, 0.392], ["Ga", 0.1667, 0.8333, 0.392], ["Ga", 0.0, 0.0, 0.392], ["Ga", 0.1667, 0.3333, 0.392], ["Ga", 0.3333, 0.6667, 0.392], ["Ga", 0.3333, 0.1667, 0.392], ["Ga", 0.5, 0.5, 0.392], ["Ga", 0.6667, 0.8333, 0.392], ["Ga", 0.5, 0.0, 0.392], ["Ga", 0.6667, 0.3333, 0.392], ["Ga", 0.8333, 0.6667, 0.392], ["Ga", 0.8333, 0.1667, 0.392], ["N", 0.1667, 0.6667, 0.3778], ["N", 0.3333, 1.0, 0.3778], ["N", 0.1667, 0.1667, 0.3778], ["N", 0.3333, 0.5, 0.3778], ["N", 0.5, 0.8333, 0.3778], ["N", 0.5, 0.3333, 0.3778], ["N", 0.6667, 0.6667, 0.3778], ["N", 0.8333, 1.0, 0.3778], ["N", 0.6667, 0.1667, 0.3778], ["N", 0.8333, 0.5, 0.3778], ["N", 0.0, 0.8333, 0.3778], ["N", 1.0, 0.3333, 0.3778], ["H", 0.3333, 1.0, 0.3552], ["H", 0.1667, 0.1667, 0.3552], ["H", 0.3333, 0.5, 0.3552], ["H", 0.5, 0.8333, 0.3552], ["H", 0.6667, 0.6667, 0.3552], ["H", 0.6667, 0.1667, 0.3552], ["H", 0.8333, 0.5, 0.3552], ["H", 0.0, 0.8333, 0.3552], ["H", 1.0, 0.3333, 0.3552], ["Ga", 0.0032, 0.4909, 0.0032], ["Ga", 0.1655, 0.8358, 0.0009], ["Ga", 0.9968, 0.994, 0.9982], ["Ga", 0.1729, 0.3375, 0.997], ["Ga", 0.3298, 0.6739, 0.0025], ["Ga", 0.3327, 0.1633, 0.0071], ["Ga", 0.4986, 0.497, 0.0006], ["Ga", 0.6517, 0.821, 0.0033], ["Ga", 0.5028, 0.0046, 0.996], ["Ga", 0.6718, 0.3374, 0.9959], ["Ga", 0.8339, 0.6668, 0.999], ["Ga", 0.8326, 0.1612, 0.9983], ["N", 0.162, 0.6676, 0.0155], ["N", 0.336, 0.999, 0.0148], ["N", 0.1644, 0.1639, 0.0131], ["N", 0.3361, 0.5057, 0.014], ["N", 0.4957, 0.8394, 0.0156], ["N", 0.5016, 0.3318, 0.0136], ["N", 0.6658, 0.6595, 0.0149], ["N", 0.8279, 0.9908, 0.0132], ["N", 0.6687, 0.17, 0.0127], ["N", 0.836, 0.5002, 0.0134], ["N", 0.9979, 0.8318, 0.0144], ["N", 0.002, 0.3229, 0.0153], ["Ga", 0.1658, 0.6669, 0.0583], ["Ga", 0.3347, 0.9982, 0.0582], ["Ga", 0.1641, 0.1664, 0.0575], ["Ga", 0.3332, 0.5004, 0.0574], ["Ga", 0.4994, 0.8352, 0.0581], ["Ga", 0.5026, 0.3347, 0.0579], ["Ga", 0.6673, 0.6657, 0.0579], ["Ga", 0.833, 0.9997, 0.0569], ["Ga", 0.6669, 0.1672, 0.0561], ["Ga", 0.8331, 0.5, 0.0569], ["Ga", 0.9991, 0.8329, 0.0574], ["Ga", 0.9999, 0.3307, 0.0577], ["N", 0.0, 0.5, 0.0718], ["N", 0.1667, 0.8333, 0.0718], ["N", 0.0, 0.0, 0.0718], ["N", 0.1667, 0.3333, 0.0718], ["N", 0.3333, 0.6667, 0.0718], ["N", 0.3333, 0.1667, 0.0718], ["N", 0.5, 0.5, 0.0718], ["N", 0.6667, 0.8333, 0.0718], ["N", 0.5, 0.0, 0.0718], ["N", 0.6667, 0.3333, 0.0718], ["N", 0.8333, 0.6667, 0.0718], ["N", 0.8333, 0.1667, 0.0718], ["Ga", 0.0, 0.5, 0.1152], ["Ga", 0.1667, 0.8333, 0.1152], ["Ga", 0.0, 0.0, 0.1152], ["Ga", 0.1667, 0.3333, 0.1152], ["Ga", 0.3333, 0.6667, 0.1152], ["Ga", 0.3333, 0.1667, 0.1152], ["Ga", 0.5, 0.5, 0.1152], ["Ga", 0.6667, 0.8333, 0.1152], ["Ga", 0.5, 0.0, 0.1152], ["Ga", 0.6667, 0.3333, 0.1152], ["Ga", 0.8333, 0.6667, 0.1152], ["Ga", 0.8333, 0.1667, 0.1152], ["N", 0.1667, 0.6667, 0.1294], ["N", 0.3333, 1.0, 0.1294], ["N", 0.1667, 0.1667, 0.1294], ["N", 0.3333, 0.5, 0.1294], ["N", 0.5, 0.8333, 0.1294], ["N", 0.5, 0.3333, 0.1294], ["N", 0.6667, 0.6667, 0.1294], ["N", 0.8333, 1.0, 0.1294], ["N", 0.6667, 0.1667, 0.1294], ["N", 0.8333, 0.5, 0.1294], ["N", 0.0, 0.8333, 0.1294], ["N", 1.0, 0.3333, 0.1294], ["Ga", 0.1667, 0.6667, 0.1729], ["Ga", 0.3333, 1.0, 0.1729], ["Ga", 0.1667, 0.1667, 0.1729], ["Ga", 0.3333, 0.5, 0.1729], ["Ga", 0.5, 0.8333, 0.1729], ["Ga", 0.5, 0.3333, 0.1729], ["Ga", 0.6667, 0.6667, 0.1729], ["Ga", 0.8333, 1.0, 0.1729], ["Ga", 0.6667, 0.1667, 0.1729], ["Ga", 0.8333, 0.5, 0.1729], ["Ga", 0.0, 0.8333, 0.1729], ["Ga", 1.0, 0.3333, 0.1729], ["N", 0.0, 0.5, 0.1871], ["N", 0.1667, 0.8333, 0.1871], ["N", 0.0, 0.0, 0.1871], ["N", 0.1667, 0.3333, 0.1871], ["N", 0.3333, 0.6667, 0.1871], ["N", 0.3333, 0.1667, 0.1871], ["N", 0.5, 0.5, 0.1871], ["N", 0.6667, 0.8333, 0.1871], ["N", 0.5, 0.0, 0.1871], ["N", 0.6667, 0.3333, 0.1871], ["N", 0.8333, 0.6667, 0.1871], ["N", 0.8333, 0.1667, 0.1871], ["Ga", 0.0, 0.5, 0.2305], ["Ga", 0.1667, 0.8333, 0.2305], ["Ga", 0.0, 0.0, 0.2305], ["Ga", 0.1667, 0.3333, 0.2305], ["Ga", 0.3333, 0.6667, 0.2305], ["Ga", 0.3333, 0.1667, 0.2305], ["Ga", 0.5, 0.5, 0.2305], ["Ga", 0.6667, 0.8333, 0.2305], ["Ga", 0.5, 0.0, 0.2305], ["Ga", 0.6667, 0.3333, 0.2305], ["Ga", 0.8333, 0.6667, 0.2305], ["Ga", 0.8333, 0.1667, 0.2305], ["N", 0.1667, 0.6667, 0.2447], ["N", 0.3333, 1.0, 0.2447], ["N", 0.1667, 0.1667, 0.2447], ["N", 0.3333, 0.5, 0.2447], ["N", 0.5, 0.8333, 0.2447], ["N", 0.5, 0.3333, 0.2447], ["N", 0.6667, 0.6667, 0.2447], ["N", 0.8333, 1.0, 0.2447], ["N", 0.6667, 0.1667, 0.2447], ["N", 0.8333, 0.5, 0.2447], ["N", 0.0, 0.8333, 0.2447], ["N", 1.0, 0.3333, 0.2447], ["H", 0.3333, 1.0, 0.2673], ["H", 0.1667, 0.1667, 0.2673], ["H", 0.3333, 0.5, 0.2673], ["H", 0.5, 0.8333, 0.2673], ["H", 0.6667, 0.6667, 0.2673], ["H", 0.6667, 0.1667, 0.2673], ["H", 0.8333, 0.5, 0.2673], ["H", 0.0, 0.8333, 0.2673], ["H", 1.0, 0.3333, 0.2673], ["Y", 0.2961, 0.2821, 0.9209], ["Y", 0.2867, 0.0527, 0.8656], ["O", 0.6614, 0.3284, 0.663], ["O", 0.3423, 0.8263, 0.716], ["Hf", 0.179, 0.3546, 0.8641], ["O", 0.5113, 0.4982, 0.664], ["O", 0.0279, 0.2025, 0.8395], ["O", 0.0298, 0.5549, 0.7739], ["Hf", 0.6735, 0.1866, 0.9349], ["Hf", 0.6715, 0.6646, 0.7478], ["Hf", 0.0654, 0.8909, 0.9254], ["O", 0.8326, 0.3357, 0.7141], ["Y", 0.9096, 0.3238, 0.7598], ["Hf", 0.4941, 0.6844, 0.8061], ["Hf", 0.5152, 0.272, 0.7527], ["N", 0.1228, 0.7253, 0.914], ["N", 0.6173, 0.4791, 0.7275], ["N", 0.2028, 0.3546, 0.956], ["Y", 0.3654, 0.509, 0.6971], ["O", 0.4822, 0.0456, 0.8368], ["O", 0.6414, 0.6246, 0.8555], ["O", 0.4897, 0.4795, 0.9584], ["O", 0.7662, 0.124, 0.7826], ["O", 0.9812, 0.9679, 0.9575], ["Hf", 0.5366, 0.8424, 0.6892], ["O", 0.7212, 0.9997, 0.8989], ["O", 0.431, 0.7564, 0.9085], ["O", 0.8909, 0.3609, 0.9117], ["O", 0.0218, 0.5144, 0.6632], ["N", 0.4995, 0.0189, 0.954], ["O", 0.3255, 0.4875, 0.9012], ["O", 0.8943, 0.8919, 0.9016], ["Hf", 0.9775, 0.8219, 0.6844], ["O", 0.1595, 0.3496, 0.6649], ["O", 0.3691, 0.9316, 0.8891], ["N", 0.4908, 0.0829, 0.7783], ["O", 0.5015, 0.0068, 0.6653], ["N", 0.363, 0.523, 0.8395], ["N", 0.6828, 0.3617, 0.9536], ["Hf", 0.4833, 0.6572, 0.8755], ["O", 0.0732, 0.8609, 0.8741], ["Y", 0.5672, 0.9423, 0.7576], ["Hf", 0.5629, 0.9919, 0.8717], ["Hf", 0.853, 0.746, 0.8681], ["N", 0.9781, 0.9745, 0.6634], ["N", 0.6372, 0.3537, 0.8345], ["O", 0.287, 0.3175, 0.7207], ["Y", 0.1387, 0.5202, 0.8117], ["O", 0.9238, 0.623, 0.8464], ["O", 0.8556, 0.7178, 0.7755], ["Y", 0.768, 0.9112, 0.9379], ["Y", 0.8222, 0.359, 0.8644], ["O", 0.3502, 0.2533, 0.773], ["O", 0.1823, 0.8466, 0.7699], ["Hf", 0.2012, 0.691, 0.7494], ["O", 0.1503, 0.9927, 0.7146], ["O", 0.1117, 0.3475, 0.7809], ["O", 0.2217, 0.011, 0.8211], ["O", 0.755, 0.1264, 0.848], ["Hf", 0.1757, 0.2393, 0.7577], ["Y", 0.8216, 0.5312, 0.8014], ["Hf", 0.6509, 0.192, 0.809], ["Hf", 0.5109, 0.4109, 0.8531], ["O", 0.6246, 0.1825, 0.8923], ["N", 0.829, 0.1446, 0.9559], ["O", 0.1788, 0.8683, 0.9609], ["O", 0.5579, 0.5687, 0.7848], ["O", 0.0204, 0.238, 0.7237], ["N", 0.3499, 0.6773, 0.6663], ["O", 0.8541, 0.7945, 0.7215], ["Hf", 0.0091, 0.2993, 0.9369], ["O", 0.6687, 0.8437, 0.7841], ["O", 0.8258, 0.6465, 0.6632], ["O", 0.2344, 0.7558, 0.8333], ["N", 0.3218, 0.1579, 0.6653], ["N", 0.6593, 0.014, 0.7147], ["O", 0.8309, 0.6652, 0.9572], ["Hf", 0.6523, 0.515, 0.9299], ["O", 0.815, 0.592, 0.8999], ["O", 0.8865, 0.3758, 0.8154], ["O", 0.0297, 0.0345, 0.7683], ["O", 0.0239, 0.4632, 0.9639], ["Hf", 0.3212, 0.9311, 0.8042], ["N", 0.0602, 0.22, 0.8992], ["Hf", 0.1831, 0.683, 0.6838], ["O", 0.5389, 0.8161, 0.847], ["Hf", 0.0211, 0.8555, 0.7508], ["O", 0.0581, 0.7193, 0.72], ["O", 0.6629, 0.839, 0.6613], ["O", 0.3065, 0.2633, 0.8647], ["Hf", 0.6625, 0.485, 0.6839], ["O", 0.8601, 0.9096, 0.844], ["Hf", 0.4175, 0.6093, 0.9407], ["Y", 0.8731, 0.0183, 0.8016], ["O", 0.5343, 0.7022, 0.7215], ["O", 0.7042, 0.344, 0.7733], ["Hf", 0.3295, 0.8486, 0.9319], ["O", 0.317, 0.6933, 0.9615], ["N", 0.3532, 0.7145, 0.7814], ["O", 0.5243, 0.3892, 0.8977], ["O", 0.8413, 0.2046, 0.6639], ["Hf", 0.6714, 0.1703, 0.692], ["Hf", 0.3266, 0.0179, 0.6899], ["Hf", 0.8961, 0.0695, 0.8724], ["O", 0.6028, 0.6662, 0.9136], ["Hf", 0.1139, 0.6956, 0.8685], ["O", 0.1593, 0.5303, 0.7165], ["Hf", 0.9976, 0.3512, 0.6907], ["Y", 0.1384, 0.1585, 0.6867], ["N", 0.1673, 0.8413, 0.6645], ["Y", 0.9405, 0.5546, 0.9365], ["O", 0.5012, 0.1681, 0.7149], ["O", 0.0863, 0.4904, 0.8619], ["O", 0.5932, 0.7665, 0.9646], ["O", 0.2319, 0.0636, 0.9154]]}, "definitions": "The barrier for holes is the channel's valence edge less the insulator's, and that for electrons is the insulator's conduction edge less the channel's. By our own rule, the glass's valence edge passes over one filled level for every 20 anions, which in oxides usually puts it 0.2 to 0.7 eV under the highest, and with nitrogen can put it further. Its conduction edge passes over up to as many empty levels that are spread over fewer than ten atoms.", "run_times": ["r²SCAN and HSE06 on the channel's crystal (4 atoms): 11 s on 16 vCPUs (Intel Xeon).", "melt, quench and vibrations of the glass with PET-MAD, 6 runs (99 atoms): 637 to 1,018 s each on 4 vCPUs (Intel Xeon).", "r²SCAN relaxation of the glass in the DFT code, 6 runs (99 atoms): 242 to 584 s each on 16 vCPUs (Intel Xeon).", "levels of the glass in the DFT code, once with HSE06 and twice with dielectric-dependent PBE0, 6 runs (99 atoms): 622 to 1,097 s each on 16 vCPUs (Intel Xeon).", "melt and quench of the insulator on the channel with PET-MAD, 10 runs (283 atoms): 491 to 1,580 s each on 16 vCPUs (AMD EPYC, Intel Xeon).", "r²SCAN relaxation of the stack in the DFT code, 10 runs (373 atoms): 401 to 989 s each on 16 vCPUs (Intel Xeon)."]}